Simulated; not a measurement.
{"formula": "Hf2ZrNi2Pt2As4", "space_group": "Pm", "property": "electric field gradients and quadrupole couplings", "method": {"name": "r²SCAN", "program": "our DFT code", "known_error": "In our tests on 74 crystals, 83 quadrupole couplings of various elements lay typically 10% from the measured ones, and within 25% four times in five, though small ones can be far off."}, "notes": ["The gradients are for atoms at rest. Vzz is the tensor's principal value of largest size. A coupling is the size of eQVzz/h, for the isotope's tabulated quadrupole moment Q (Stone, IAEA, INDC(NDS)-0833, 2021). A site's number counts its element's sites in the structure's order.", "Spin–orbit coupling is left out, which can move the gradients at and beside Hf and Pt. In our tests it moved some heavy elements' by next to nothing, and Bi's in Bi₂Se₃ by over half."], "caution": "Some of these results are doubtful; see the notes after them.", "structure": {"cell": {"a": 6.524, "b": 3.867, "c": 7.419, "beta": 90.13}, "sites": [["Hf", "1a", 0, 0, 0], ["Hf", "1b", 0.4452, 0.5, 0.5014], ["Zr", "1a", 0.5164, 0, 0.1273], ["Ni", "1a", 0.6042, 0, 0.7583], ["Ni", "1b", 0.3661, 0.5, 0.8635], ["Pt", "1a", 0.1427, 0, 0.3906], ["Pt", "1b", 0.8087, 0.5, 0.2525], ["As", "1a", 0.2304, 0, 0.7133], ["As", "1a", 0.749, 0, 0.4679], ["As", "1b", 0.2266, 0.5, 0.1645], ["As", "1b", 0.7316, 0.5, 0.9009]], "relaxed_in": "r²SCAN", "starting_structure": "a calculated one from the Open Quantum Materials Database"}, "values": {"sites": {"Hf1": {"Vzz_1e21_V_per_m2": -8.8, "asymmetry": 0.66, "isotope": "177Hf", "quadrupole_coupling_size_MHz": 717, "highest_NQR_line_MHz": 147}, "Hf2": {"Vzz_1e21_V_per_m2": 10.2, "asymmetry": 0.76, "isotope": "177Hf", "quadrupole_coupling_size_MHz": 835, "highest_NQR_line_MHz": 168}, "Zr": {"Vzz_1e21_V_per_m2": -1.54, "asymmetry": 0.15, "isotope": "91Zr", "quadrupole_coupling_size_MHz": 6.56, "highest_NQR_line_MHz": 1.96}, "Ni1": {"Vzz_1e21_V_per_m2": -2.37, "asymmetry": 0.47, "isotope": "61Ni", "quadrupole_coupling_size_MHz": 9.29, "highest_NQR_line_MHz": 4.81}, "Ni2": {"Vzz_1e21_V_per_m2": 3.51, "asymmetry": 0.11, "isotope": "61Ni", "quadrupole_coupling_size_MHz": 13.7, "highest_NQR_line_MHz": 6.88}, "Pt1": {"Vzz_1e21_V_per_m2": null}, "Pt2": {"Vzz_1e21_V_per_m2": null}, "As1": {"Vzz_1e21_V_per_m2": 12.1, "asymmetry": 0.88, "Vzz_axis": "at 54° to its shortest bond (to Ni)", "isotope": "75As", "quadrupole_coupling_size_MHz": 91.3, "highest_NQR_line_MHz": 51.3}, "As2": {"Vzz_1e21_V_per_m2": -0.57, "asymmetry": 0.76, "Vzz_axis": "at 59° to its shortest bond (to Ni)", "isotope": "75As", "quadrupole_coupling_size_MHz": 4.31, "highest_NQR_line_MHz": 2.35}, "As3": {"Vzz_1e21_V_per_m2": 10.1, "asymmetry": 0.5, "Vzz_axis": "towards a neighbouring Ni", "isotope": "75As", "quadrupole_coupling_size_MHz": 75.6, "highest_NQR_line_MHz": 39.3}, "As4": {"Vzz_1e21_V_per_m2": 17.0, "asymmetry": 0.11, "Vzz_axis": "at 60° to its shortest bond (to Ni)", "isotope": "75As", "quadrupole_coupling_size_MHz": 127, "highest_NQR_line_MHz": 63.9}}}, "ground_state": {"method": "r²SCAN", "program": "our DFT code", "energy_above_hull_meV_per_atom": 88, "magnetic_order": "none"}, "notes_on_the_results": {"notes": ["In 10²¹ V/m², Vzz comes out as +11.1 (asymmetry 0.98) at Pt1 and +12.3 (asymmetry 0.13) at Pt2. That isn't given as a value, since it's what is left of large parts that cancel, on which our codes have disagreed.", "By Löwdin's projections, As1's p orbital along the axis of Vzz holds 1.18 electrons, and the two across it 1.32 each on average; As3's p orbital along the axis of Vzz holds 1.25 electrons, and the two across it 1.30 each on average; As4's p orbital along the axis of Vzz holds 1.15 electrons, and the two across it 1.33 each on average. These counts move charge from anions to cations, so they compare only between sites with like neighbours, and to about 0.03 electron. In our tests an imbalance of under 0.2 electron followed the gradient poorly.", "The gradient at Ni1 and Ni2 is less sure than the known error says. In our repeats of gradients over 0.3 × 10²¹ V/m² that passed our other checks, our DFT code's and VASP's sizes differed by over a quarter at 17 of 48 sites of Ni and 12 of 44 of Ir, against 4% of all others.", "At Hf1, Hf2, Zr, Ni1 and Ni2, a coarser mesh of k-points may change the gradient by up to a quarter, or by 0.04 × 10²¹ V/m² where it is small.", "Where the asymmetry is near 1, Vzz's sign and axis say little."]}, "run_times": {"this_property": ["Our DFT code, r²SCAN single point with electric field gradients, 2 runs (11 atoms): 39 s (480 k-points) and 75 s (1,008 k-points) on 16 vCPUs (AMD EPYC).", "Our DFT code, r²SCAN single point (11 atoms, 480 k-points): 39 s on 16 vCPUs (AMD EPYC).", "Together these used 41 vCPU-minutes."]}}